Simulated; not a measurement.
{"formula": "Pr6Mg23C", "space_group": "Fm-3m", "property": "electric field gradients and quadrupole couplings", "method": {"name": "r²SCAN", "program": "our DFT code", "known_error": "In our tests on 74 crystals, 83 quadrupole couplings of various elements lay typically 10% from the measured ones, and within 25% four times in five, though small ones can be far off."}, "notes": ["The gradients are for atoms at rest. Vzz is the tensor's principal value of largest size. A coupling is the size of eQVzz/h, for the isotope's tabulated quadrupole moment Q (Stone, IAEA, INDC(NDS)-0833, 2021). A site's number counts its element's sites in the structure's order.", "In our tests on five metals of lanthanides with 4f in the core, each relaxed in both codes, our DFT code's and VASP's gradients at atoms other than the lanthanide and Pt differed by up to a quarter, and small ones and their asymmetries by more.", "Any hyperfine field from the 4f moments of Pr is left out.", "The remaining notes are on the crystal's structure and ground state.", "Pr is calculated as trivalent, with its 4f electrons held in the core, so their moment and levels are left out. Its PAW file is pslibrary's, regenerated with an added f projector that was set by agreement with VASP."], "values": {"sites": {"Pr": {"Vzz_1e21_V_per_m2": null}, "Mg1": {"Vzz_1e21_V_per_m2": 0.0}, "Mg2": {"Vzz_1e21_V_per_m2": -0.74, "asymmetry": 0.11, "Vzz_axis": "along ⟨110⟩", "isotope": "25Mg", "quadrupole_coupling_size_MHz": 3.55, "highest_NQR_line_MHz": 1.06}, "Mg3": {"Vzz_1e21_V_per_m2": -0.25, "asymmetry": 0.0, "Vzz_axis": "along ⟨111⟩ (towards a neighbouring Mg)", "isotope": "25Mg", "quadrupole_coupling_size_MHz": 1.19, "highest_NQR_line_MHz": 0.357}, "Mg4": {"Vzz_1e21_V_per_m2": -0.14, "asymmetry": 0.0, "Vzz_axis": "along ⟨111⟩", "isotope": "25Mg", "quadrupole_coupling_size_MHz": 0.684, "highest_NQR_line_MHz": 0.205}, "C": {"Vzz_1e21_V_per_m2": 0.0}}}, "structure": {"cell": {"a": 14.433}, "sites": [["Pr", "24e", 0.3157, 0, 0], ["Mg", "4a", 0, 0, 0], ["Mg", "24d", 0, 0.25, 0.25], ["Mg", "32f", 0.1207, 0.1207, 0.1207], ["Mg", "32f", 0.328, 0.328, 0.328], ["C", "4b", 0.5, 0.5, 0.5]], "relaxed_in": "r²SCAN", "starting_structure": "a measured one from the Crystallography Open Database"}, "ground_state": {"method": "r²SCAN", "program": "our DFT code", "energy_above_hull_meV_per_atom": 0, "magnetic_order_without_4f_moments": "none"}, "notes_on_the_results": {"notes": ["In 10²¹ V/m², Vzz comes out as −3.85 (asymmetry 0.00) at Pr. That isn't given as a value, since the 4f electrons are frozen as a round shell, which leaves out their own gradient."]}, "run_times": {"this_property": ["Our DFT code, r²SCAN single point with electric field gradients (30 atoms, 5×5×5 k-mesh): 10 s on 16 vCPUs (AMD EPYC).", "Our DFT code, r²SCAN single point with electric field gradients (30 atoms, 4×4×4 k-mesh): 14 s on 4 vCPUs (AMD EPYC).", "Together these used 3.6 vCPU-minutes."]}}